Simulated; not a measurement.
{"material": "amorphous SiO₂/largely crystalline HfO₂ with an oxide layer of 75% Al and 25% Sn", "family": "dipole layers between amorphous silica and largely crystalline hafnia", "design": {"dopant": "Sn", "codopant": "Al", "share": 75}, "added_cations_1e14_per_cm2": {"Al": 5.44, "Sn": 1.81}, "method": "Learned potentials made this structure. NEP89 quenched the two films, and PET-MAD relaxed them, and then, with every mass set to 25 u, melted the middle of the stack at 5000 K, held it at 3200 K for 4.5 ps, cooled it to 1400 K in 9 ps and then to 100 K, and relaxed it. r²SCAN at 500 eV (PAW, Γ point, dipole correction) then relaxed it for up to 12 steps, towards 0.12 eV/Å. Atoms tagged 0 stayed where the potentials put them, and those tagged 2 moved as one body. The undoped stacks' and crystalline oxides' values were calculated beforehand in the DFT code, with the same PAW files. A threshold shift is the vacuum step of a blank, which is the same stack with a layer of HfO₂, less this stack's.", "check_against_measurements": "This method missed its check: for six elements, differences between mean shifts were 0.32 V off, where 0.25 was allowed and predicting no change gives 0.44. That supports a large change's direction, and not its size. The other quantities are unchecked. Measured with Al alone, in other stacks: +40 mV for each 10¹⁴/cm² (Suarez-Segovia et al., IEEE Electron Device Letters), and +0.12 V for 0.56 nm of its oxide (Zheng et al., IEEE Transactions on Electron Devices, 2022). No measured shift was compared for Sn.", "limits": "There is no silicon channel, gate metal or fixed charge, and the layer was put at the interface by hand. The potentials have no explicit long-range electrostatics. PET-MAD's energies favour large dipoles more than r²SCAN's do, so it probably exaggerates differences between layers. The slab's free faces can set its gap. The melt's height is fixed by an assumed volume for each oxide, which the added thickness mostly repeats.", "note": "This is one small glass. Its step scatters from glass to glass by 0.6 to 1.2 V, depending on the layer, so only the mean of many is a prediction. A state's shares are as the DFT code divides it among the atoms, and another division would give other shares.", "zero_of_the_shifts": "The blank only adds HfO₂ to HfO₂, which should shift nothing, yet its vacuum step lies 0.26 ± 0.05 V from that of the stack with no layer, for an unknown cause. So the zero of these shifts is unsure by about that much, and those from the blank were mostly more negative than the measured ones. This layer's mean shift is negative from the blank and positive from the stack with no layer, so the calculation doesn't show which way it moves a threshold.", "threshold_shift_of_all_cells_V": {"mean": -0.05, "standard_error": 0.076, "cells": 117, "mean_from_the_stack_with_no_layer": 0.253}, "r2SCAN": {"vacuum_step_hafnia_less_silica_eV": -1.912, "slab_gap_eV": 3.591, "highest_filled_state_shares": {"O": 0.94, "Si": 0.0, "Hf": 0.06, "Sn": 0.0, "Al": 0.0}, "lowest_empty_state_shares": {"O": 0.55, "Si": 0.02, "Hf": 0.09, "Sn": 0.32, "Al": 0.03}, "threshold_shift_V": 0.387, "largest_force_left_eV_per_angstrom": 0.084, "dopants": {"Al": {"effective_coordination_number": 4.21, "oxygen_bond_angstrom": 1.794, "share_of_its_oxygens_on_Si": 0.3, "share_of_its_oxygens_on_Hf": 0.6}, "Sn": {"effective_coordination_number": 3.87, "oxygen_bond_angstrom": 1.96, "share_of_its_oxygens_on_Si": 0.25, "share_of_its_oxygens_on_Hf": 0.62}}, "Si_O_Si_bridges": 43, "oxygens_on_one_Si": 10, "O_O_bonds": 0}, "structure_from_the_learned_potentials": {"cell_angstrom": [10.5, 10.5, 29.0], "elements": "O Si Si O O O Si O O O O Si O Si Si O Si Si O O O Si Si O O O O O O O O O Si O O O Si Si O O O Si O O O O Si O Si O Si O O O O Si O O Si Si O O Si Si O O Si O Si O O O Hf O O Hf O O Hf O O O Hf Hf Hf O O Hf O O Hf O O Hf O O O Hf O O O O O O Hf Hf O O O O O O O O O O O Hf Hf O O O O O O Hf Hf O O Hf O O Hf Hf Hf O O O O Hf O Hf Hf Hf Sn O O O Al Al O O O Al O Al Al O O O Sn O O Al O", "tags": "110111100111101011111011101101111001010000000011000001100111110010010000122122112221122122111222111111122111211212221221112122122211222221111221111111111111111111111", "positions_angstrom": [[1.276, 2.304, 9.728], [1.737, 8.047, 9.597], [0.545, 3.571, 9.034], [1.766, 2.935, 12.185], [0.126, 4.679, 10.165], [8.462, 1.818, 10.1], [7.479, 3.529, 13.85], [4.433, 6.752, 5.447], [5.133, 9.379, 5.943], [9.4, 10.225, 11.122], [4.859, 5.498, 9.676], [10.109, 6.161, 10.639], [9.952, 1.9, 12.877], [8.955, 9.348, 7.084], [4.165, 10.466, 14.409], [5.259, 4.156, 5.503], [0.399, 5.943, 13.594], [10.149, 0.324, 12.431], [1.895, 6.566, 13.518], [5.938, 1.605, 10.386], [8.547, 2.884, 14.876], [8.358, 6.497, 8.337], [3.552, 10.001, 11.371], [7.232, 2.756, 12.442], [7.836, 5.074, 13.634], [4.256, 7.725, 7.884], [8.694, 6.421, 9.909], [10.067, 6.234, 12.239], [6.817, 6.023, 8.261], [9.053, 10.3, 18.474], [9.827, 9.844, 13.663], [4.677, 1.421, 14.031], [5.85, 0.136, 9.681], [9.848, 2.943, 8.06], [9.446, 10.3, 8.298], [3.598, 9.784, 13.003], [4.066, 5.213, 5.881], [1.876, 1.726, 11.133], [5.896, 3.523, 7.913], [5.955, 1.586, 5.988], [10.474, 4.151, 5.77], [6.244, 3.152, 6.367], [1.408, 8.662, 8.121], [2.59, 8.597, 5.88], [10.284, 9.016, 6.158], [8.441, 7.936, 7.657], [7.175, 2.564, 10.807], [1.165, 0.432, 11.848], [6.064, 0.06, 6.601], [7.864, 3.404, 6.181], [1.165, 8.214, 6.588], [2.559, 4.74, 5.433], [1.379, 4.453, 7.937], [7.313, 9.96, 9.652], [3.32, 1.063, 10.917], [1.242, 4.994, 6.385], [0.971, 6.608, 6.416], [2.558, 6.649, 9.501], [0.713, 2.829, 13.426], [8.73, 0.225, 9.739], [4.96, 9.678, 10.629], [6.996, 4.043, 10.168], [9.262, 3.897, 6.845], [3.867, 6.323, 8.674], [2.504, 9.015, 10.616], [5.434, 0.229, 8.101], [4.122, 8.143, 6.286], [0.373, 7.519, 10.224], [6.134, 4.733, 8.975], [9.126, 5.378, 7.487], [7.634, 10.082, 6.444], [3.843, 5.244, 7.48], [3.81, 0.468, 17.656], [5.539, 7.645, 21.75], [5.537, 10.368, 21.556], [0.543, 0.175, 18.171], [9.038, 7.645, 21.748], [7.29, 5.159, 23.511], [0.194, 5.612, 18.287], [7.35, 1.564, 19.878], [9.041, 10.368, 21.557], [0.288, 2.718, 23.561], [9.038, 3.866, 23.138], [8.713, 3.248, 19.551], [7.098, 0.392, 18.28], [3.787, 5.159, 23.511], [9.036, 2.394, 21.748], [3.413, 5.003, 17.287], [3.787, 7.967, 23.563], [7.288, 2.717, 23.567], [9.068, 8.521, 19.629], [0.299, 6.776, 19.949], [8.804, 4.882, 18.322], [9.04, 9.115, 23.14], [0.289, 7.967, 23.563], [0.289, 10.41, 23.514], [7.211, 9.373, 19.712], [1.951, 2.835, 19.658], [7.016, 4.018, 19.911], [7.797, 7.878, 15.132], [5.286, 9.45, 15.045], [5.459, 4.378, 17.678], [7.506, 5.515, 16.298], [0.287, 5.16, 23.511], [2.039, 3.865, 23.138], [5.76, 7.674, 15.558], [10.427, 1.84, 16.911], [6.176, 7.257, 17.624], [7.288, 10.408, 23.514], [4.049, 6.359, 15.893], [7.84, 2.617, 17.498], [9.04, 5.119, 21.554], [3.759, 1.693, 19.944], [2.039, 10.368, 21.556], [5.539, 5.119, 21.555], [5.539, 2.394, 21.751], [7.35, 6.842, 19.829], [5.539, 3.866, 23.138], [7.288, 6.53, 22.038], [3.479, 4.165, 19.18], [0.346, 4.348, 13.817], [0.38, 1.499, 19.886], [2.039, 2.393, 21.749], [1.383, 2.182, 14.715], [3.788, 2.718, 23.564], [3.788, 1.279, 22.039], [5.31, 3.132, 19.406], [7.289, 7.967, 23.565], [2.037, 5.119, 21.555], [2.039, 9.115, 23.139], [0.299, 4.04, 19.551], [3.891, 7.34, 19.937], [0.287, 6.529, 22.037], [5.539, 9.115, 23.14], [0.287, 1.279, 22.038], [2.038, 7.645, 21.747], [3.788, 10.409, 23.515], [2.064, 6.586, 18.031], [2.154, 1.763, 17.865], [2.03, 7.976, 19.479], [0.421, 9.232, 19.686], [7.287, 1.279, 22.04], [3.788, 6.53, 22.037], [5.711, 8.08, 19.417], [9.25, 9.255, 15.444], [2.5, 9.656, 18.433], [8.032, 0.252, 16.156], [5.326, 9.682, 18.136], [7.694, 6.284, 18.03], [8.359, 6.162, 14.87], [3.94, 4.164, 13.406], [5.386, 6.974, 13.748], [5.435, 1.722, 17.906], [8.842, 1.855, 16.21], [3.419, 3.356, 16.06], [6.792, 3.889, 16.618], [1.536, 2.68, 16.367], [6.155, 3.47, 14.967], [10.06, 6.588, 14.839], [0.297, 9.459, 16.572], [3.722, 5.991, 13.865], [1.379, 4.337, 17.1], [9.168, 7.35, 17.942], [4.413, 3.013, 14.598], [3.274, 0.159, 15.788]]}, "structure_after_r2SCAN": {"cell_angstrom": [10.5, 10.5, 29.0], "elements": "O Si Si O O O Si O O O O Si O Si Si O Si Si O O O Si Si O O O O O O O O O Si O O O Si Si O O O Si O O O O Si O Si O Si O O O O Si O O Si Si O O Si Si O O Si O Si O O O Hf O O Hf O O Hf O O O Hf Hf Hf O O Hf O O Hf O O Hf O O O Hf O O O O O O Hf Hf O O O O O O O O O O O Hf Hf O O O O O O Hf Hf O O Hf O O Hf Hf Hf O O O O Hf O Hf Hf Hf Sn O O O Al Al O O O Al O Al Al O O O Sn O O Al O", "tags": "110111100111101011111011101101111001010000000011000001100111110010010000122122112221122122111222111111122111211212221221112122122211222221111221111111111111111111111", "positions_angstrom": [[1.306, 2.245, 9.552], [1.715, 7.991, 9.564], [0.545, 3.571, 9.034], [1.812, 2.887, 11.928], [0.118, 4.637, 10.198], [8.46, 1.777, 10.015], [7.462, 3.545, 13.622], [4.433, 6.752, 5.447], [5.133, 9.379, 5.943], [9.382, 10.159, 11.065], [4.862, 5.504, 9.682], [10.085, 6.128, 10.642], [10.008, 1.806, 12.78], [8.955, 9.348, 7.084], [4.205, 10.442, 14.222], [5.259, 4.156, 5.503], [0.468, 5.817, 13.524], [10.22, 0.24, 12.31], [1.935, 6.468, 13.401], [5.931, 1.553, 10.336], [8.557, 3.022, 14.688], [8.358, 6.497, 8.337], [3.565, 9.926, 11.268], [7.263, 2.639, 12.317], [7.779, 5.08, 13.304], [4.256, 7.725, 7.884], [8.677, 6.391, 9.914], [10.054, 6.223, 12.249], [6.817, 6.023, 8.261], [9.084, 10.227, 18.05], [10.005, 9.733, 13.53], [4.747, 1.362, 13.761], [5.852, 0.078, 9.658], [9.848, 2.943, 8.06], [9.446, 10.3, 8.298], [3.55, 9.737, 12.888], [4.066, 5.213, 5.881], [1.928, 1.649, 10.917], [5.896, 3.523, 7.913], [5.955, 1.586, 5.988], [10.474, 4.151, 5.77], [6.244, 3.152, 6.367], [1.408, 8.662, 8.121], [2.59, 8.597, 5.88], [10.284, 9.016, 6.158], [8.441, 7.936, 7.657], [7.171, 2.512, 10.7], [1.192, 0.384, 11.642], [6.064, 0.06, 6.601], [7.864, 3.404, 6.181], [1.165, 8.214, 6.588], [2.559, 4.74, 5.433], [1.379, 4.453, 7.937], [7.311, 9.904, 9.623], [3.359, 0.963, 10.722], [1.242, 4.994, 6.385], [0.971, 6.608, 6.416], [2.53, 6.592, 9.47], [0.815, 2.729, 13.192], [8.713, 0.185, 9.705], [4.992, 9.581, 10.588], [7.006, 4.017, 10.136], [9.262, 3.897, 6.845], [3.867, 6.323, 8.674], [2.516, 8.922, 10.574], [5.434, 0.229, 8.101], [4.122, 8.143, 6.286], [0.356, 7.472, 10.206], [6.134, 4.733, 8.975], [9.126, 5.378, 7.487], [7.634, 10.082, 6.444], [3.843, 5.244, 7.48], [3.844, 0.518, 17.448], [5.53, 7.528, 21.29], [5.529, 10.252, 21.096], [0.586, 0.129, 17.799], [9.03, 7.528, 21.288], [7.282, 5.042, 23.051], [0.151, 5.62, 17.697], [7.377, 1.478, 19.478], [9.032, 10.251, 21.097], [0.279, 2.601, 23.101], [9.03, 3.749, 22.678], [8.779, 3.198, 19.135], [7.126, 0.335, 17.892], [3.779, 5.042, 23.051], [9.028, 2.277, 21.288], [3.445, 4.986, 16.92], [3.779, 7.85, 23.103], [7.279, 2.6, 23.106], [9.087, 8.457, 19.202], [0.259, 6.707, 19.45], [8.764, 4.865, 17.897], [9.031, 8.998, 22.68], [0.28, 7.85, 23.102], [0.281, 10.293, 23.053], [7.251, 9.298, 19.312], [1.924, 2.871, 19.266], [7.083, 3.916, 19.575], [7.876, 7.832, 14.71], [5.346, 9.421, 14.822], [5.553, 4.398, 17.393], [7.433, 5.531, 15.918], [0.279, 5.043, 23.051], [2.03, 3.748, 22.678], [5.837, 7.613, 15.139], [10.484, 1.745, 16.473], [6.163, 7.313, 17.224], [7.28, 10.291, 23.053], [4.188, 6.245, 15.504], [7.914, 2.546, 17.175], [9.032, 5.002, 21.094], [3.773, 1.616, 19.497], [2.031, 10.251, 21.096], [5.53, 5.002, 21.095], [5.53, 2.277, 21.29], [7.316, 6.763, 19.401], [5.53, 3.749, 22.678], [7.279, 6.413, 21.577], [3.49, 4.119, 18.797], [0.426, 4.22, 13.635], [0.32, 1.51, 19.465], [2.03, 2.276, 21.288], [1.611, 2.058, 14.389], [3.78, 2.601, 23.104], [3.78, 1.162, 21.579], [5.362, 3.113, 19.048], [7.28, 7.85, 23.105], [2.029, 5.002, 21.095], [2.03, 8.998, 22.679], [0.31, 4.04, 19.011], [3.873, 7.239, 19.487], [0.279, 6.412, 21.577], [5.531, 8.998, 22.68], [0.278, 1.162, 21.578], [2.03, 7.528, 21.286], [3.78, 10.292, 23.054], [2.058, 6.56, 17.559], [2.139, 1.766, 17.534], [2.018, 7.914, 19.037], [0.424, 9.181, 19.315], [7.279, 1.162, 21.579], [3.779, 6.413, 21.577], [5.697, 8.061, 19.04], [9.286, 9.167, 15.255], [2.515, 9.636, 18.109], [8.056, 0.218, 15.776], [5.314, 9.706, 17.879], [7.632, 6.263, 17.629], [8.399, 6.106, 14.547], [4.025, 4.091, 13.055], [5.334, 7.056, 13.298], [5.503, 1.736, 17.516], [8.882, 1.809, 15.85], [3.489, 3.316, 15.764], [6.862, 3.851, 16.319], [1.606, 2.631, 16.014], [6.149, 3.45, 14.704], [10.127, 6.323, 14.84], [0.398, 9.316, 16.285], [3.799, 5.918, 13.489], [1.406, 4.317, 16.637], [9.096, 7.358, 17.452], [4.442, 2.954, 14.292], [3.329, 0.175, 15.579]]}, "run_times": ["melt and quench of 2 cells with the learned potential PET-MAD, 64 runs (165 atoms): 2,051 to 6,573 s each on 4 vCPUs (AMD EPYC, Intel Xeon).", "r²SCAN relaxation, 127 runs (165 atoms): 98 to 1,062 s each on 16 vCPUs (AMD EPYC, Intel Xeon).", "HSE06 single point, 3 runs (165 atoms): 389 to 684 s each on 16 vCPUs (AMD EPYC)."]}